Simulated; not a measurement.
{"film": "amorphous In–Ga oxide (In:Ga = 1:2)", "defect": "one H in an oxygen vacancy", "method": "Plane-wave PAW DFT in VASP 6.6.1, with the potentials In_d, Ga_d_GW, Zn, O and H, at 450 eV, in a periodic amorphous cell of about 72 metal atoms, made self-consistent at the one k-point (¼, ¼, ¼). Each run begins with a rough one in PBEsol, which in a charged cell gives a BRMIX warning, as it starts from neutral atoms. Every run is a single point at a structure that r²SCAN relaxed in our DFT code, in a cell that a learned potential had quenched. A defect's structure is a minimum from a search about one site. It needn't be the lowest there, nor its charge the stable one. The cell has one defect for about 100 O, and a uniform background cancels any charge. Its O are matched to the perfect film's by the least movement, which also names any vacant site, and a distance from the defect is from the nearest of that site and its H. r²SCAN and LAK are meta-GGAs, and HSE06 is a screened hybrid. A quadrupole coupling, as NMR sees it, is C_Q = eQV_zz/h, where V_zz is the largest principal value in size of the electric field gradient at the nucleus, with the atoms at rest and no spin. η is that tensor's asymmetry, from 0 to 1, and near 1 the sign of C_Q means little. Q is 2.85783 for ²H, −25.58 for ¹⁷O, 772 for ¹¹⁵In, 107 for ⁷¹Ga and 122 for ⁶⁷Zn, in mb (Pyykkö, Mol. Phys. 116, 1328, 2018), the last good to 8%. The cores are frozen, so their polarisation is left out. The atoms described are any H, any hydroxyl's O, the nearest metal to any H on metal and, where electrons are trapped, the nearby metal or pair of metals whose spheres gain most s electrons in r²SCAN. Beside an H, those must also match the metals that hold the electrons in our DFT code. If that leaves no O or no metal, the most changed one is added, which is that within 4 Å whose 1s level the defect moves most, up or down. In, Ga and Zn count as bonded to O within 2.65, 2.35 and 2.5 Å, and to H within 2.45, 2.2 and 2.25, and H to O within 1.3.", "film's_making": "The film is modelled by 8 cubic, periodic and stoichiometric cells of 180 atoms, with no surface and no hydrogen of their own. A learned potential cooled each from a melt, at 10 K/ps from 1,900 to 700 K, at no pressure. r²SCAN relaxed the cells to zero pressure, though a cube keeps a shear stress of about 1 GPa, and aged them: it put a vacancy (neutral, and +2) or a proton at each O, or a hydride beside each metal atom, relaxed, undid that and relaxed again, and kept any form that was over 0.04 eV lower with no O–O or metal–metal bond. A wider search can still find lower ones. A sputtered or ALD film isn't made so, and its structure may differ.", "known_errors": "Against PySCF's r²SCAN with all electrons in 11 small molecules, the gradients at In, Ga and Zn were on average 10 to 12% too small with the usual potentials, and 2 to 4% with semicore ones, which free the next s and p shells. With either they were about 4% too small at O, and 3% too large at H. In four cells of amorphous InGaZnO₄, semicore potentials raised In's by 10%, Ga's by 9% and Zn's by 4%. No value here is corrected for that. In five defects' cells with the usual potentials, a cutoff of 600 eV or four k-points moved an element's in r²SCAN by under 1% on average. No larger cell was tried, and no second code has repeated a film.", "lab_check": "Against seven measured couplings of Zn, Ga and O in crystalline oxides and hydroxides, r²SCAN's median miss was 20%, which misses our bar of 15%, LAK's 20% and HSE06's 18%. r²SCAN's were 20 to 26% too small at three Ga, 43% at the one Zn, and up to 17% too large at three O. With semicore potentials, which we tried afterwards, its median miss was 18%. We found none at In or H, or in a film.", "series": "Quadrupole couplings: single H atoms in oxygen vacancies in amorphous In–Ga oxide (In:Ga = 1:2)", "cell": {"name": "cell 4, site 93", "atoms_with_no_defect": "In24 Ga48 O108", "side_Å": 13.1, "film's_density_g/cm³": 5.82}, "charge": "−1", "hydrogen_is": "H on metal", "metals_about_the_vacant_site_in_the_perfect_film": "InGa3", "atoms_within_4_Å_of_the_defect_or_described_below,_by_their_numbers_in_this_cell,_xyz_in_Å": "the vacant site: 0.02 -0.45 0.41; H 179: 0.00 0.00 0.00; Ga 54: -0.36 0.34 1.54; Ga 43: 1.23 -0.43 -1.22; O 78: 0.01 -1.23 2.49; Ga 56: 0.98 -2.33 1.29; O 141: 1.20 -2.25 -0.58; O 110: -2.19 0.32 1.36; O 169: -1.38 -2.40 -0.38; O 134: 0.33 0.50 -2.53; O 89: 2.58 0.51 -0.32; O 106: 1.01 1.38 2.16; O 105: -1.03 2.48 -0.78; In 6: -2.94 -1.04 -0.12; O 161: 2.60 -1.59 1.79; Ga 35: -0.20 -3.21 -1.47; Ga 33: 0.10 2.32 -2.47; In 1: 2.99 0.73 1.75; O 117: -3.42 0.75 -1.18; O 76: 0.17 -3.96 1.56; Ga 55: 0.15 3.69 0.04; O 155: 2.34 -1.04 -2.68; O 75: -2.65 -2.58 1.94; Ga 27: -2.86 2.43 -0.67; O 93: 1.34 3.32 -1.49; O 156: -0.53 3.47 1.76; Ga 59: -4.03 -2.68 -1.77", "about_this_form": ["A wider search in r²SCAN has since found a lower form at this site and charge.", "The perfect film here is a lower form of the cell, to which the search for this defect led.", "Its H is bonded as at charge +1, and metals nearby trap the two further electrons. Except in Ga-rich films with no In, such forms nearly always lie over their site's form at +1 in HSE06, even with the Fermi level at the conduction edge."], "nuclei": [{"nucleus": "²H of atom 179", "is": "an H on metal", "neighbours_(and_how_many_O_each_metal_has)": "Ga at 1.62 Å (3 O), Ga at 1.79 Å (4 O); nearest O at 2.60 and 2.60 Å", "C_Q_MHz": {"r²SCAN": 0.094, "LAK": 0.097, "HSE06": 0.097}, "η": {"r²SCAN": 0.11, "LAK": 0.1, "HSE06": 0.11}}, {"nucleus": "¹⁷O of atom 169", "is": "the most changed O within 4 Å", "neighbours_(and_how_many_O_each_metal_has)": "Ga at 1.80 Å (4 O), In at 2.09 Å (5 O), In at 2.17 Å (6 O)", "from_the_defect_Å": 2.52, "in_the_perfect_film": "Ga at 1.89 Å (4 O), Ga at 1.92 Å (4 O), In at 2.19 Å (5 O)", "moved_from_there_Å": 1.02, "in_the_perfect_film_in_r²SCAN": {"C_Q_MHz": 4.97, "η": 0.46}, "C_Q_MHz": {"r²SCAN": 4.47, "LAK": 4.28, "HSE06": 4.67}, "η": {"r²SCAN": 0.7, "LAK": 0.68, "HSE06": 0.69}}, {"nucleus": "⁷¹Ga of atom 54", "is": "the nearest metal to an H on metal", "neighbours": "O at 1.83, 1.84 and 1.87 Å; H at 1.62 Å; nearest metal Ga at 3.00 Å", "from_the_defect_Å": 1.44, "in_the_perfect_film": "O at 1.85, 1.85, 1.89, 1.94 and 2.08 Å; nearest metal Ga at 2.79 Å", "moved_from_there_Å": 0.55, "in_the_perfect_film_in_r²SCAN": {"C_Q_MHz": -19.7, "η": 0.3}, "C_Q_MHz": {"r²SCAN": -20.3, "LAK": -20.4, "HSE06": -21.3}, "η": {"r²SCAN": 0.67, "LAK": 0.65, "HSE06": 0.63}}, {"nucleus": "¹¹⁵In of atom 6", "is": "a metal with a share of the trapped electrons", "neighbours": "O at 2.09, 2.13, 2.15, 2.59 and 2.64 Å; nearest metal Ga at 2.57 Å", "from_the_defect_Å": 3.07, "in_the_perfect_film": "O at 2.04, 2.13, 2.18, 2.18 and 2.19 Å; nearest metal Ga at 3.00 Å", "moved_from_there_Å": 1.54, "s_electrons_gained_in_r²SCAN": 0.13, "in_the_perfect_film_in_r²SCAN": {"C_Q_MHz": -252, "η": 0.62}, "C_Q_MHz": {"r²SCAN": 380, "LAK": 380, "HSE06": 399}, "η": {"r²SCAN": 0.54, "LAK": 0.57, "HSE06": 0.56}}, {"nucleus": "⁷¹Ga of atom 59", "is": "a metal with a share of the trapped electrons", "neighbours": "O at 1.85, 1.92 and 1.92 Å; nearest metal In at 2.57 Å", "from_the_defect_Å": 5.11, "in_the_perfect_film": "O at 1.80, 1.85, 1.88 and 1.89 Å; nearest metal Ga at 3.14 Å", "moved_from_there_Å": 0.32, "s_electrons_gained_in_r²SCAN": 0.12, "in_the_perfect_film_in_r²SCAN": {"C_Q_MHz": -7.3, "η": 0.71}, "C_Q_MHz": {"r²SCAN": -23.1, "LAK": -24.9, "HSE06": -24.2}, "η": {"r²SCAN": 0.11, "LAK": 0.09, "HSE06": 0.11}}], "other_atoms_within_4_Å": {"columns": "the atom (and its neighbours), its distance from the defect in Å, C_Q in MHz in the perfect film in r²SCAN, the same here in r²SCAN, LAK and HSE06, and η here in r²SCAN", "rows": ["Ga 43 (4 O and 1 H, was 5 O) 1.79 9.9 -12.6 -12.8 -13.5 0.47", "O 78 (In2Ga2) 2.23 1.72 3.16 2.99 3.30 0.36", "Ga 56 (4 O, was 5 O) 2.29 -14.0 27.2 27.3 27.9 0.41", "O 141 (Ga3) 2.37 4.46 5.43 5.16 5.56 0.19", "O 110 (InGa2) 2.52 5.05 4.91 4.65 5.07 0.71", "O 134 (InGa2) 2.60 4.97 4.33 3.99 4.54 0.76", "O 89 (In2Ga) 2.65 -3.82 -3.98 -3.79 -4.14 0.64", "O 106 (InGa2) 2.72 4.61 4.65 4.40 4.81 0.54", "O 105 (Ga3) 2.79 -4.51 -4.98 -4.74 -5.12 0.83", "O 161 (InGa2) 3.14 4.18 -3.76 -3.56 -3.92 0.85", "Ga 35 (4 O) 3.34 14.1 21.1 21.0 21.9 0.73", "Ga 33 (5 O) 3.39 18.4 17.6 18.0 18.3 0.34", "In 1 (6 O) 3.47 -109 -213 -213 -224 0.22", "O 117 (In2Ga) 3.69 5.84 5.25 4.77 5.50 0.17", "O 76 (InGa2) 3.69 5.76 5.03 4.67 5.26 0.70", "Ga 55 (5 O) 3.70 15.8 16.1 16.1 16.5 0.28", "O 155 (In2Ga2) 3.71 -2.37 -3.98 -3.79 -4.12 0.42", "O 75 (In4, was In3) 3.74 4.16 -3.81 -3.63 -3.97 0.54", "Ga 27 (4 O) 3.81 12.1 16.9 16.8 17.3 0.60", "O 93 (Ga3) 3.88 -3.55 -3.30 -3.10 -3.45 0.64", "O 156 (Ga3) 3.93 3.84 3.33 3.09 3.51 0.74"]}, "run_times": ["r²SCAN ground state, with core levels and field gradients, in VASP, 2 runs (180 atoms): 650 to 741 s each on 16 vCPUs (AMD EPYC).", "LAK ground state, with core levels and field gradients, in VASP (180 atoms): 583 s on 16 vCPUs (AMD EPYC).", "HSE06 ground state, with core levels and field gradients, in VASP (180 atoms): 3,197 s on 16 vCPUs (AMD EPYC)."]}